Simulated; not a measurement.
{"formula": "InV(PO4)2", "space_group": "C2/m", "property": "orbital make-up of the electronic states", "method": {"name": "r²SCAN+U (U = 1 eV on V), with Löwdin's projections of the states", "program": "our DFT code", "known_error": "In our tests on eleven compounds of Cr to Ni, VASP's U, which acts on other orbitals than our DFT code's, gave the d states 1 to 9 points more of the valence edge, in one made the lowest empty state another band's, and moved the d states' centre up by up to 0.4 eV and the anion's p down by up to 0.6 in the five where those were compared, while another choice of orbitals often changes a share by 10 to 60% of itself."}, "notes": ["Our DFT code projects the states on free atoms' orbitals, made orthogonal by Löwdin's method, and our own script averages over energy, so counts and shares are approximate.", "A shell's centre is the mean energy of the middle 80% of its filled states, over all its element's atoms, and its marks are the means around their 10% and 90% points. Its count includes its share of the bonds, so a formally empty shell has one too.", "What a shell has below the lowest energy that is counted, as in the 2s bands of N, O and F, is left out, so its count can be short.", "Energies are from the valence-band top, and states are counted down to −12 eV, or −17 for In 5s. A shell may have gaps between its marks, so its centre is a mean and needn't be a level. Weight in a distant band can pull a mark far out, and the centre too.", "The U lowers the filled states of the shell that it acts on and raises the empty ones, so these figures depend on its size.", "The shares of the highest filled and the lowest empty state are means over any states that are degenerate with them. Those within 0.3 eV can differ, since a flatter band nearby can outweigh that state.", "The rest of the states lies in shells that aren't named, such as most elements' outer s, or in no orbital, as between the atoms. Most metals' empty p shells aren't projected on, so their neighbours' counts and shares take in part of that weight.", "These states are calculated without spin–orbit coupling, which would split In 5p.", "The remaining notes are on the crystal's structure and ground state.", "In our tests on oxides, the gap in r²SCAN with a U missed measured ones by 0.5 eV on average, and was about as often too wide as too narrow.", "r²SCAN+U can choose the wrong magnetic order, or give one to a crystal that really has none."], "caution": "The crystal's structure or ground state is in some doubt; see the notes after the results.", "values": {"filled_shells": {"In 5s": {"electrons_per_atom": 0.5, "centre_eV": -7.51, "lower_mark_eV": -9.9, "upper_mark_eV": -4.2}, "In 5p": {"electrons_per_atom": 0.7, "centre_eV": -6.08, "lower_mark_eV": -9.2, "upper_mark_eV": -3.7}, "V 3d": {"electrons_per_atom": 3.0, "centre_eV": -2.2, "lower_mark_eV": -6.8, "upper_mark_eV": -0.1}, "P 3p": {"electrons_per_atom": 1.0, "centre_eV": -6.55, "lower_mark_eV": -7.7, "upper_mark_eV": -4.0}, "O 2p": {"electrons_per_atom": 5.0, "centre_eV": -4.32, "lower_mark_eV": -7.8, "upper_mark_eV": -2.0}}, "shares_within_0.3_eV_of_the_valence_band_top_percent": {"V 3d": 75, "O 2p": 22, "P 3p": 1, "the rest": 3}, "shares_within_0.3_eV_of_the_conduction_band_bottom_percent": {"V 3d": 84, "O 2p": 13, "P 3p": 1, "the rest": 2}, "shares_of_the_highest_filled_state_percent": {"V 3d": 73, "O 2p": 24, "the rest": 2}, "shares_of_the_lowest_empty_state_percent": {"V 3d": 85, "O 2p": 11, "P 3p": 2, "the rest": 2}}, "structure": {"cell": {"a": 7.902, "b": 5.276, "c": 6.592, "beta": 89.67}, "sites": [["In", "2a", 0, 0, 0], ["V", "2c", 0, 0, 0.5], ["P", "4i", 0.3521, 0, 0.2575], ["O", "4i", 0.2394, 0, 0.4448], ["O", "4i", 0.2598, 0, 0.0565], ["O", "8j", 0.0338, 0.2578, 0.736]], "relaxed_in": "r²SCAN+U (U = 1 eV on V)", "starting_structure": "a guess, made by putting other elements into another crystal's structure, and relaxing or resizing it with learned potentials"}, "ground_state": {"method": "r²SCAN+U", "program": "our DFT code", "energy_above_hull_meV_per_atom": 0, "magnetic_order": "antiferromagnetic"}, "notes_on_the_results": {"notes": ["The remaining notes are on the crystal's structure and ground state.", "The electrons with a U may settle in several states, and this is the lowest that a search found in this cell."]}, "run_times": {"this_property": ["Our DFT code, r²SCAN+U single point with density of states (24 atoms, 96 k-points, 832-point k-mesh for the density of states, spin-polarised): 3.2 min on 16 vCPUs (AMD EPYC)."]}}